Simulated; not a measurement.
{"formula": "Y2Ni3CuAs4", "space_group": "P-4m2", "property": "plasma frequency and Fermi velocity", "method": {"name": "r²SCAN", "program": "The DFT code and BoltzTraP2 26.3.1", "known_error": "In our tests on 28 metals, its plasma frequencies missed the measured ones by 13% in the median and were mostly too high, most of all in the magnets Fe and FeSn, at 1.7 and 2.6 times the measured."}, "notes": ["BoltzTraP2 interpolated the bands from 798 irreducible k-points. The sums over the Fermi surface are at 300 K, without spin–orbit coupling. The plasma frequency is Drude's, unscreened. All electrons are taken to have one mean free path λ, which isn't calculated. Correlations that make electrons heavier are left out."], "values": {"plasma_frequency_eV": 3.43, "rms_fermi_velocity_1e5_m_per_s": 4.65, "resistivity_times_mean_free_path_1e-16_ohm_m2": 21.7, "lowest_plasma_frequency_eV": 3.02, "highest_plasma_frequency_eV": 3.61, "resistivity_times_mean_free_path_along_best_axis_1e-16_ohm_m2": 19.4, "resistivity_times_mean_free_path_along_worst_axis_1e-16_ohm_m2": 28.2}, "structure": {"cell": {"a": 4.143, "c": 9.417}, "sites": [["Y", "2g", 0, 0.5, 0.251], ["Ni", "1a", 0, 0, 0], ["Ni", "2g", 0, 0.5, 0.618], ["Cu", "1b", 0.5, 0.5, 0], ["As", "1c", 0.5, 0.5, 0.5], ["As", "1d", 0, 0, 0.5], ["As", "2g", 0, 0.5, 0.8644]], "relaxed_in": "r²SCAN", "starting_structure": "a calculated one from the Alexandria database"}, "ground_state": {"method": "r²SCAN", "program": "dft", "energy_above_hull_meV_per_atom": 80, "magnetic_order": "none"}, "notes_on_the_results": {"notes": ["The plasma frequency is 3.61 eV in the ab plane and 3.02 along c, with a root mean square of 3.43. On their own k-mesh, these sums have 0.34 states per eV and atom at the Fermi level.", "The resistivity times λ is 19.4 × 10⁻¹⁶ Ω m² in the ab plane and 28.2 along c, with a harmonic mean of 21.7."]}, "run_times": {"this_property": ["r²SCAN single point with band energies (10 atoms, 294 k-points, bands at 56 k-points): 36 s on 4 vCPUs (Intel Xeon).", "r²SCAN single point with band energies, 6 runs (10 atoms, 294 k-points): from 14 s (bands at 126 k-points) to 38 s (bands at 320 k-points) on 16 vCPUs (Intel Xeon), summing to 3.0 min.", "BoltzTraP2, band interpolation and Boltzmann transport, 4 runs (10 atoms, 6 bands): from 3 s (56 irreducible k-points) to 7 s (798 irreducible k-points) on 4 vCPUs (AMD EPYC), summing to 19 s.", "Together these used 51 vCPU-minutes."]}}